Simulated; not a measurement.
{"formula": "Cu2Zn3(SO4)2(OH)6·4H2O", "space_group": "P-1", "property": "a calculation that gave no result", "of": {"calculation": "magnetocrystalline anisotropy", "settings": {"functional": "r2SCAN", "self-consistent": false}}, "method": {"name": "magnetocrystalline anisotropy, for the crystal as relaxed in r²SCAN+U (U = 3 eV on Cu)", "program": "dft"}, "notes": ["The remaining notes are on the crystal's structure and ground state.", "In our tests on ten oxides and oxychlorides of divalent Cu, the gap in r²SCAN with a U missed measured ones by 0.4 eV on average, and was from 1.0 too narrow to 0.4 too wide.", "r²SCAN+U can choose the wrong magnetic order, or give one to a crystal that really has none."], "structure": {"cell": {"a": 5.387, "b": 6.343, "c": 10.491, "alpha": 94.89, "beta": 89.27, "gamma": 90.38}, "sites": [["Cu", "1a", 0, 0, 0], ["Cu", "1c", 0, 0.5, 0], ["Zn", "1b", 0, 0, 0.5], ["Zn", "2i", 0.4892, 0.7499, 0.0048], ["H", "2i", 0.107, 0.7877, 0.1803], ["H", "2i", 0.1852, 0.3335, 0.6371], ["H", "2i", 0.2169, 0.647, 0.4341], ["H", "2i", 0.3239, 0.499, 0.8215], ["H", "2i", 0.3073, 0.9895, 0.8186], ["H", "2i", 0.3462, 0.7293, 0.5652], ["H", "2i", 0.4158, 0.1987, 0.5864], ["S", "2i", 0.2293, 0.2976, 0.2801], ["O", "2i", 0.0683, 0.4725, 0.3334], ["O", "2i", 0.1361, 0.7658, 0.0892], ["O", "2i", 0.1481, 0.0953, 0.3281], ["O", "2i", 0.2077, 0.2756, 0.1376], ["O", "2i", 0.2439, 0.1894, 0.6183], ["O", "2i", 0.283, 0.7745, 0.4837], ["O", "2i", 0.32, 0.4846, 0.9125], ["O", "2i", 0.3214, 0.9966, 0.9105], ["O", "2i", 0.4904, 0.3464, 0.3134]], "relaxed_in": "r²SCAN+U (U = 3 eV on Cu)", "starting_structure": "a measured one from the Crystallography Open Database"}, "ground_state": {"method": "r²SCAN+U", "program": "dft", "energy_above_hull_meV_per_atom": 0, "magnetic_order": "ferrimagnetic"}, "notes_on_the_results": {"notes": ["The anisotropy is not settled, since second variation couldn't be solved, and self-consistent runs alone aren't made for an order of so low a symmetry. The finest k-mesh has 32 points, with a smearing of 0.05 eV.", "The remaining notes are on the crystal's structure and ground state.", "Its opposed Cu moments are equal, as in an antiferromagnet, and it counts as ferrimagnetic only because no symmetry relates their sites."]}, "run_times": {"this_calculation": ["r²SCAN single point with force-theorem magnetic anisotropy, stopped by an error (39 atoms, 32 k-points, spin-polarised): 2.1 min on 16 vCPUs (Intel Xeon).", "r²SCAN single point (39 atoms, 32 k-points, spin-polarised): 26 s on 16 vCPUs (AMD EPYC).", "pymatgen, Ewald sums of magnetic dipoles: 1 s on 4 vCPUs (Intel Xeon).", "Together these used 41 vCPU-minutes."]}}